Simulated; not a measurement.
{"series": "Reduction of Ge(IV) with 2 × fluoride, at a net charge of q, to Ge(II), with a proton for each electron", "what_changes": "the net charge q, by protons", "about": "These values are gathered from the members' own records, and the series may have further members that aren't given here. A pair of members is compared in the methods that have both. The methods disagree on it if two put it in opposite orders, each by more than any stated margin, and it's otherwise too close to tell if one is within that margin. Signs are counted likewise. A percentage is null where the mean size is within the margin. Agreement between methods doesn't show that they're right.", "quantities": [{"quantity": "standard potential against the hydrogen electrode, in V, with 12 outer waters", "methods_and_checks": ["Single points in def2-TZVPD and SMD water, with any CCSD(T) in a local approximation (DLPNO) and near its basis limit, on B3LYP-D4's structures and vibrations of the lowest forms that a learned potential proposed, at 25 °C. Any CCSD(T) has ωB97M-V's outer waters. All methods share their arrangements, which scatter by about 6 kJ/mol a solute, so small differences between members may be chance. Against 76 potentials that were measured, or follow from measured constants, ωB97M-V's values with 12 outer waters were 0.20 V off on average (34% of their mean size), with a mean error of +0.12. The other methods' average misses were: PBE0-D3(BJ) 0.19, r²SCAN-D4 0.31, CCSD(T) 0.08 (on 12). Between like-charged cases that differ only in the ion or the ligand, the 104 changes were off by 35% of their measured mean size, and 96% of the 83 of 0.2 V or more had the right sign. Within one oxidation state, the 46 changes were off by 14% of their measured mean size, and 100% of the 35 of 0.2 V or more had the right sign. The check of ωB97M-V, whose marks were 0.3 V, 50% and 85%, was passed."], "members": [{"member": "q = 0", "note": "[GeF₂(OH)₂(H₂O)₂] + 2 H⁺ + 2 e⁻ ⇌ [GeF₂(H₂O)] + 3 H₂O.", "ωB97M-V": -0.14, "PBE0-D3(BJ)": -0.05, "r²SCAN-D4": -0.25, "CCSD(T)": -0.02}, {"member": "q = −1", "note": "[GeF₂(OH)₃]⁻ + 2 H⁺ + 2 e⁻ ⇌ [GeF₂(OH)]⁻ + 2 H₂O.", "ωB97M-V": -0.21, "PBE0-D3(BJ)": -0.13, "r²SCAN-D4": -0.26, "CCSD(T)": -0.16}, {"member": "q = −2", "note": "[GeF₂(OH)₄]²⁻ + 2 H⁺ + 2 e⁻ ⇌ [GeOF₂]²⁻ + 3 H₂O.", "ωB97M-V": -0.4, "PBE0-D3(BJ)": -0.26, "r²SCAN-D4": -0.43, "CCSD(T)": -0.22}], "agreement": {"margin": 0.05, "all methods": {"on_each_member's_sign": {"agree": 2, "disagree": 0, "too_close_to_tell": 1}, "on_each_pair's_order": {"agree": 2, "disagree": 0, "too_close_to_tell": 1}}, "PBE0-D3(BJ) against ωB97M-V": {"on_each_member's_sign": {"agree": 2, "disagree": 0, "too_close_to_tell": 1}, "on_each_pair's_order": {"agree": 3, "disagree": 0}, "mean_difference": 0.103, "mean_absolute_difference_as_percent_of_the_mean_size": 41.3, "mean_absolute_difference_in_changes_between_members_as_percent_of_their_mean_size": 23.1}, "r²SCAN-D4 against ωB97M-V": {"on_each_member's_sign": {"agree": 3, "disagree": 0}, "on_each_pair's_order": {"agree": 2, "disagree": 0, "too_close_to_tell": 1}, "mean_difference": -0.0633, "mean_absolute_difference_as_percent_of_the_mean_size": 25.3, "mean_absolute_difference_in_changes_between_members_as_percent_of_their_mean_size": 30.8}, "CCSD(T) against ωB97M-V": {"on_each_member's_sign": {"agree": 2, "disagree": 0, "too_close_to_tell": 1}, "on_each_pair's_order": {"agree": 3, "disagree": 0}, "mean_difference": 0.117, "mean_absolute_difference_as_percent_of_the_mean_size": 46.7, "mean_absolute_difference_in_changes_between_members_as_percent_of_their_mean_size": 50.0}}}, {"quantity": "standard potential against the hydrogen electrode, in V, with no outer waters", "methods_and_checks": ["Single points in def2-TZVPD and SMD water, with any CCSD(T) in a local approximation (DLPNO) and near its basis limit, on B3LYP-D4's structures and vibrations of the lowest forms that a learned potential proposed, at 25 °C. Each species' form was chosen by ωB97M-V, allowing for outer waters, and so needn't be its lowest without them, or in another method. Against 76 potentials that were measured, or follow from measured constants, ωB97M-V's values with no outer waters were 0.47 V off on average (83% of their mean size), with a mean error of +0.43. The other methods' average misses were: PBE0-D3(BJ) 0.36, r²SCAN-D4 0.27, LC-ωPBE-D3(BJ) 0.44, CCSD(T) 0.29 (on 12). Between like-charged cases that differ only in the ion or the ligand, the 104 changes were off by 29% of their measured mean size, and 99% of the 83 of 0.2 V or more had the right sign. Within one oxidation state, the 46 changes were off by 18% of their measured mean size, and 100% of the 35 of 0.2 V or more had the right sign. The check of ωB97M-V, whose marks were 0.3 V, 50% and 85%, was missed."], "members": [{"member": "q = 0", "note": "[GeF₂(OH)₂(H₂O)₂] + 2 H⁺ + 2 e⁻ ⇌ [GeF₂(H₂O)] + 3 H₂O.", "ωB97M-V": 0.06, "PBE0-D3(BJ)": 0.07, "r²SCAN-D4": -0.11, "LC-ωPBE-D3(BJ)": -0.02, "CCSD(T)": 0.18}, {"member": "q = −1", "note": "[GeF₂(OH)₃]⁻ + 2 H⁺ + 2 e⁻ ⇌ [GeF₂(OH)]⁻ + 2 H₂O.", "ωB97M-V": -0.14, "PBE0-D3(BJ)": -0.13, "r²SCAN-D4": -0.26, "LC-ωPBE-D3(BJ)": -0.23, "CCSD(T)": -0.09}, {"member": "q = −2", "note": "[GeF₂(OH)₄]²⁻ + 2 H⁺ + 2 e⁻ ⇌ [GeOF₂]²⁻ + 3 H₂O.", "ωB97M-V": -0.43, "PBE0-D3(BJ)": -0.38, "r²SCAN-D4": -0.55, "LC-ωPBE-D3(BJ)": -0.47, "CCSD(T)": -0.25}], "agreement": {"margin": 0.05, "all methods": {"on_each_member's_sign": {"agree": 2, "disagree": 1}, "on_each_pair's_order": {"agree": 3, "disagree": 0}}, "PBE0-D3(BJ) against ωB97M-V": {"on_each_member's_sign": {"agree": 3, "disagree": 0}, "on_each_pair's_order": {"agree": 3, "disagree": 0}, "mean_difference": 0.0233, "mean_absolute_difference_as_percent_of_the_mean_size": 11.1, "mean_absolute_difference_in_changes_between_members_as_percent_of_their_mean_size": 8.2}, "r²SCAN-D4 against ωB97M-V": {"on_each_member's_sign": {"agree": 2, "disagree": 1}, "on_each_pair's_order": {"agree": 3, "disagree": 0}, "mean_difference": -0.137, "mean_absolute_difference_as_percent_of_the_mean_size": 65.1, "mean_absolute_difference_in_changes_between_members_as_percent_of_their_mean_size": 10.2}, "LC-ωPBE-D3(BJ) against ωB97M-V": {"on_each_member's_sign": {"agree": 2, "disagree": 0, "too_close_to_tell": 1}, "on_each_pair's_order": {"agree": 3, "disagree": 0}, "mean_difference": -0.07, "mean_absolute_difference_as_percent_of_the_mean_size": 33.3, "mean_absolute_difference_in_changes_between_members_as_percent_of_their_mean_size": 10.2}, "CCSD(T) against ωB97M-V": {"on_each_member's_sign": {"agree": 3, "disagree": 0}, "on_each_pair's_order": {"agree": 3, "disagree": 0}, "mean_difference": 0.117, "mean_absolute_difference_as_percent_of_the_mean_size": 55.6, "mean_absolute_difference_in_changes_between_members_as_percent_of_their_mean_size": 26.5}}}]}